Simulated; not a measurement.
{"kind": "a ferroelectric domain wall's energy and its barrier to moving", "material": "ZnS", "phase": "wurtzite (P6₃mc), whose non-polar parent has flat hexagonal layers. That phase is assumed, and needn't be the stable one, nor switch in practice", "condition": "a bulk crystal strained across its polar axis, by −4% in both directions, with c relaxed, as in a film", "wall": "180° wall on (31-40), an IDB* with a kink every 3½ cells, whose step moves those kinks", "method": "Plane-wave PAW DFT at 0 K, with no applied field and no zero-point energy, in our DFT code, whose builds are named with the runs below. The main method is r²SCAN+rVV10, on whose forces the structures were relaxed. The periodic cell has 140 sites and two walls, and is 31 Å long. Its first two vectors are the single domain's, and its third was free, under that domain's own stress, so that the energies are enthalpies. The two domains were joined at a plane and relaxed, from 3 starts. The learned potential PET-MAD then relaxed 15 shaken or shifted copies of one wall, and DFT tried 1 of the other forms that it found. The step is a climbing elastic band of 7 images, on which one wall moves by 0.87 Å to its next like place, everywhere at once. PET-MAD relaxed 4 starting paths, and DFT 2 of them, with steps that the potential proposed. All that was done again in r²SCAN and PBEsol, each from its own relaxed crystal. The values in LDA and HSE06 are single points on the main method's structures, stretched to each one's own lattice, which tend to agree better than separate relaxations would. Our DFT code's energies are on a 3×2×1 k-mesh through Γ, where the relaxations had it shifted, at a cutoff of 360 eV (300 in HSE06). Its search for lower electronic states was on for each of those points, which were closed shells, without spin. A real wall moves far more easily, by small nuclei and with the help of heat.", "numerical_checks": "In a few early wurtzites and PbTiO₃, VASP's wall energies and barriers on the same structures lay within 3% of these. In 19 walls a search three times as wide changed no energy by over 0.1%, and lowered no barrier by over 3.4 mJ/m² (7%). In short cells of 17 wurtzites and PbTiO₃ the RPA's wall energies lay 3 to 14% over r²SCAN's, and its barriers within 9%. In AgI, CuI and CuBr its energies were 25 to 290% higher, and its barriers up to 41%. In nine fluorites its energies lay within 3%, but for the Pbca wall's, which were about 10 mJ/m² (35 to 71%) lower, and its barriers were up to 54% higher. In longer cells GaN's values moved by under 1%, and the energy and barrier of PbTiO₃'s 90° wall by 1.5 and 11%.", "series": ["The 180° wall on (31-40), an IDB* with a kink every 3½ cells, whose step moves those kinks, in bulk ZnS that is strained across its polar axis, changing the biaxial strain"], "lab_check": "No measured barrier or binding energy was found, nor any directly measured wall energy, so those are unchecked. The main method met five of six marks on walls' structure and gap, which were set beforehand. At GaN's (10-10) wall one domain's Ga layers lie 7.5 pm along c from the other's N layers, against a measured 8 ± 1 (7% less), and the wall expands by 4.7 pm, against 0 ± 4, which is the miss (1.7% of the planes' spacing; Labat et al., doi:10.1021/acsnano.5b03857). That plane is lower than (11-20), as is seen. The gap there is unchanged within 0.4%, where luminescence suggests a fall of 0.55% (arXiv:1607.04036). That met its mark only barely, so small changes of a gap shouldn't be trusted. In GaN with 31% Sc, the steps between facing columns are 2% larger for the metals, and 15% smaller for N, than those imaged in a film that its authors modelled at that share (arXiv:2312.08645).", "wall_energy_mJ_per_m2": {"r²SCAN+rVV10": 256.9, "r²SCAN": 233.0, "PBEsol": 232.4, "LDA": 264.7, "HSE06": 207.4}, "barrier_to_one_step_mJ_per_m2": {"r²SCAN+rVV10": 88.8, "r²SCAN": 86.8, "PBEsol": 92.1, "LDA": 99.8, "HSE06": 84.0}, "agreement": "The methods agree on the sign of the wall's energy, and span 22% of the largest value. The methods agree on the sign of the barrier, and span 16% of the largest value.", "frame": "The wall lies in the xy plane, with the domain A above it and B below, and a step moves it upwards, so that B grows. From the non-polar parent, A's cations are shifted against its anions towards +x, and B's towards −x, and at a 90° wall both towards +z as well. A row is a line of atoms along x.", "in_r²SCAN+rVV10": {"single_domain": {"lattice_Å": {"a": 3.64, "c": 6.385}, "tensile_stress_GPa": {"a": -7.2, "c": 0.0}, "change_of_polarisation_as_the_wall_passes_by_Berry_phases_µC_per_cm2": 144.7}, "expansion_across_the_wall_pm": 8, "offset_of_A's_cation_lattice_from_B's_along_x_and_y_pm": [119, -2], "rows_across_the_wall": {"columns": "element, height above the wall (Å), shift along x (Å) from the middle of its three anions in the basal plane and the two along c", "rows": ["Zn -7.1 -0.890", "Zn -6.8 -0.890", "Zn -6.3 -0.889", "Zn -6.0 -0.888", "Zn -5.4 -0.895", "Zn -5.1 -0.887", "Zn -4.5 -0.898", "Zn -4.2 -0.892", "Zn -3.6 -0.897", "Zn -3.4 -0.893", "Zn -2.8 -0.897", "Zn -2.5 -0.887", "Zn -1.9 -0.764", "Zn -1.6 -0.890", "Zn -1.0 -0.770", "Zn -0.7 -0.752", "Zn -0.1 -0.762", "Zn 0.1 0.761", "Zn 0.7 0.752", "Zn 1.0 0.770", "Zn 1.6 0.890", "Zn 1.9 0.764", "Zn 2.5 0.886", "Zn 2.8 0.897", "Zn 3.4 0.893", "Zn 3.6 0.897", "Zn 4.2 0.892", "Zn 4.5 0.898", "Zn 5.1 0.886", "Zn 5.4 0.896", "Zn 6.0 0.888", "Zn 6.3 0.890", "Zn 6.8 0.890", "Zn 7.1 0.889", "Zn 7.7 0.890"]}, "bonds_and_charges": {"about": "An ion's neighbours are the counter-ions within 1.27 times the mean of its three shortest bonds.", "in_a_domain": {"Zn": {"ions_by_number_of_neighbours": {"4": 2}, "shortest_mean_longest_bond_Å": [2.282, 2.287, 2.303], "least_and_most_Bader_charge": [0.96, 0.96]}, "S": {"least_and_most_Bader_charge": [-0.96, -0.96]}}, "within_2.9_Å_of_the_wall": {"Zn": {"ions_by_number_of_neighbours": {"4": 14}, "shortest_mean_longest_bond_Å": [2.243, 2.279, 2.328], "least_and_most_Bader_charge": [0.96, 0.97]}, "S": {"least_and_most_Bader_charge": [-0.98, -0.96]}}, "the_same_at_the_top_of_the_step": {"Zn": {"ions_by_number_of_neighbours": {"3": 1, "4": 12}, "shortest_mean_longest_bond_Å": [2.216, 2.275, 2.375], "least_and_most_Bader_charge": [0.96, 0.98]}, "S": {"least_and_most_Bader_charge": [-1.02, -0.95]}}}, "step": {"wall's_area_in_the_cell_Å2": 83.8, "images'_energies_meV": [0, 125, 369, 464, 348, 464, 370, 127, 0], "share_of_the_step's_dipole_by_formal_charges": [0.0, 0.07, 0.2, 0.32, 0.5, 0.68, 0.8, 0.93, 1.0], "furthest_move": "Zn, by 1.16 Å", "order": "The cell's 2 moving rows go one after another.", "field_that_would_tilt_every_image_below_the_start_to_first_order_MV_per_cm": 28.0}}, "in_r²SCAN": {"lattice_Å": {"a": 3.655, "c": 6.401}, "tensile_stress_GPa": {"a": -7.1, "c": 0.0}, "change_of_polarisation_as_the_wall_passes_by_Berry_phases_µC_per_cm2": 142.8}, "in_PBEsol": {"lattice_Å": {"a": 3.631, "c": 6.369}, "tensile_stress_GPa": {"a": -7.0, "c": 0.0}, "change_of_polarisation_as_the_wall_passes_by_Berry_phases_µC_per_cm2": 144.9}, "band_edges": {"about": "On the k-mesh, with the potentials lined up in the middles of the domains.", "r²SCAN+rVV10": {"gap_of_a_single_domain_eV": 2.672, "gap_of_the_cell_with_walls_eV": 2.745, "shifts_of_its_valence_and_conduction_edges_eV": [0.01, 0.08]}, "HSE06": {"gap_of_a_single_domain_eV": 3.281, "gap_of_the_cell_with_walls_eV": 3.359, "shifts_of_its_valence_and_conduction_edges_eV": [0.0, 0.08]}}, "structure_in_r²SCAN+rVV10": {"about": "The atoms within 5.5 Å of the plane where the domains were joined, in Å.", "cell": [[6.385, 0.0, 0.0], [0.0, 13.123, 0.0], [0.0, 7.54, 30.766]], "atoms": ["Zn 2.513 2.423 -5.455", "S 0.213 2.427 -5.435", "Zn -0.674 9.993 -5.125", "S 3.406 9.985 -5.139", "Zn 2.511 -1.119 -4.568", "S 0.211 -1.110 -4.541", "Zn -0.677 6.475 -4.268", "S 3.406 6.457 -4.272", "Zn 2.512 8.471 -3.683", "S 0.211 8.484 -3.658", "Zn -0.675 2.949 -3.395", "S 3.419 2.938 -3.422", "Zn 2.516 4.934 -2.818", "S 0.226 4.954 -2.819", "Zn -0.671 -0.595 -2.491", "S 3.426 -0.616 -2.532", "Zn 2.525 1.394 -2.044", "S 0.198 1.422 -1.970", "Zn -0.672 8.995 -1.605", "S 3.426 8.971 -1.645", "Zn 2.523 10.975 -1.143", "S 0.200 11.007 -1.066", "Zn -0.655 5.514 -0.816", "S 3.404 5.454 -0.799", "Zn 2.532 7.443 -0.240", "S 0.211 7.482 -0.175", "Zn 0.497 1.929 0.241", "S 2.818 1.890 0.177", "Zn 3.684 3.858 0.815", "S -0.376 3.919 0.798", "Zn 0.505 11.520 1.148", "S 2.828 11.488 1.071", "Zn 3.700 0.378 1.608", "S -0.397 0.402 1.648", "Zn 0.504 7.980 2.044", "S 2.830 7.952 1.970", "Zn 3.700 9.968 2.497", "S -0.397 9.988 2.537", "Zn 0.512 4.439 2.817", "S 2.802 4.419 2.818", "Zn 3.703 6.424 3.393", "S -0.391 6.435 3.420", "Zn 0.516 0.900 3.686", "S 2.817 0.887 3.662", "Zn 3.705 2.898 4.266", "S -0.378 2.916 4.270", "Zn 0.518 10.491 4.573", "S 2.817 10.482 4.548", "Zn 3.703 12.502 5.129", "S -0.377 12.510 5.144", "Zn 0.516 6.952 5.453", "S 2.815 6.949 5.432"]}, "run_times": ["r²SCAN+rVV10 relaxation of the unit cell in our DFT code, with starts or steps proposed by the learned potential PET-MAD, and its Berry phases, 2 runs (4 atoms): 22 to 26 s each on 8 vCPUs (AMD EPYC).", "r²SCAN+rVV10 relaxations and elastic bands of a clean wall in our DFT code, with starts or steps proposed by the learned potential PET-MAD (140 atoms): 1,672 s on 16 vCPUs (AMD EPYC).", "r²SCAN+rVV10 single points in our DFT code, with a search for lower electronic states (140 atoms): 91 s on 16 vCPUs (AMD EPYC).", "LDA relaxation of the unit cell in our DFT code, with starts or steps proposed by the learned potential PET-MAD, and its Berry phases, 2 runs (4 atoms): 22 to 36 s each on 8 vCPUs (AMD EPYC).", "LDA single points in our DFT code, with a search for lower electronic states (140 atoms): 69 s on 16 vCPUs (AMD EPYC).", "HSE06 relaxation of the unit cell in our DFT code, with starts or steps proposed by the learned potential PET-MAD, 2 runs (4 atoms): 25 to 38 s each on 8 vCPUs (AMD EPYC).", "HSE06 single points in our DFT code, with a search for lower electronic states (140 atoms): 40 s on one H200.", "r²SCAN relaxation of the unit cell in our DFT code, with starts or steps proposed by the learned potential PET-MAD, and its Berry phases, 2 runs (4 atoms): 24 to 26 s each on 8 vCPUs (AMD EPYC).", "r²SCAN relaxations and elastic bands of a clean wall in our DFT code, with starts or steps proposed by the learned potential PET-MAD (140 atoms): 1,574 s on 16 vCPUs (AMD EPYC).", "r²SCAN single points in our DFT code, with a search for lower electronic states (140 atoms): 97 s on 16 vCPUs (AMD EPYC).", "PBEsol relaxation of the unit cell in our DFT code, with starts or steps proposed by the learned potential PET-MAD, and its Berry phases, 2 runs (4 atoms): 18 to 19 s each on 8 vCPUs (AMD EPYC).", "PBEsol relaxations and elastic bands of a clean wall in our DFT code, with starts or steps proposed by the learned potential PET-MAD (140 atoms): 1,384 s on 16 vCPUs (AMD EPYC).", "PBEsol single points in our DFT code, with a search for lower electronic states (140 atoms): 86 s on 16 vCPUs (Intel Xeon)."]}